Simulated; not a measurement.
{"series": "H going under C54-TiSi₂(111)", "what_changes": "the coverage", "about": "These values are gathered from the members' own records, and the series may have further members that aren't given here. A pair of members is compared in the methods that have both. The methods disagree on it if two put it in opposite orders, each by more than any stated margin, and it's otherwise too close to tell if one is within that margin. Signs are counted likewise. A percentage is null where the mean size is within the margin. Agreement between methods doesn't show that they're right.", "quantities": [{"quantity": "the shallow state's energy over that on the face, in eV", "methods_and_checks": ["Plane-wave PAW DFT in VASP 6.6.1, with its usual datasets at 450 eV. rev-vdW-DF2 made the structures, from the proposals of the learned potential PET-MAD. RPBE, BEEF-vdW and r²SCAN+rVV10 are single points on those, with all lengths scaled to each one's own lattice. The face is an ideal one, in a small cell with no other defect, and energies are electronic unless they say otherwise. The shallow zone is the first 2 to 3 Å under the face, and the deep one the next as many. The values are for one atom going under, while any others stay on the face. Our check against measurements, mostly quoted ones, had only lone atoms in pure metals, with no halogen and only two on a lattice site. It added the interstitials' zero-point energies. For the deepest H's energy against the enthalpy of solution in the bulk, in 14 cases (H), rev-vdW-DF2 was off by a mean 0.11 eV (24% of their mean size), and by 21% in the changes between them, which met our mark. The first figure is 42% in RPBE, 52% in BEEF-vdW and 23% in r²SCAN+rVV10. For the face's state against the deepest, beside the enthalpy of segregation, in 15 cases (C, S, Si and H), rev-vdW-DF2 was off by a mean 0.29 eV (23% of their mean size), and by 56% in the changes between them, which missed our mark. The first figure is 25% in RPBE, 25% in BEEF-vdW and 30% in r²SCAN+rVV10. Those on a lattice site were off by 0.70 eV (50%) and 0.75 eV (79%), against measurements that we had marked beforehand as weak. For the barriers against measured ones, most of which are of diffusion in the bulk and were set beside the inner hop's, in 15 cases (C, H, N and O), rev-vdW-DF2 was off by a mean 0.24 eV (18% of their mean size), and by 34% in the changes between them, which missed our mark. The first figure is 17% in RPBE, 19% in BEEF-vdW and 19% in r²SCAN+rVV10."], "members": [{"member": "1.5 on each nm²", "rev-vdW-DF2": 0.7, "RPBE": 0.77, "BEEF-vdW": 0.81, "r²SCAN+rVV10": 0.78}, {"member": "10.3 on each nm²", "note": "The shallow and deep states lie at nearly one depth, on either side of the zones' boundary. The layer has rebuilt the face, with one of the film's atoms 1.3 Å off its clean site. The film's sites are counted from that form, and other such forms may be lower.", "rev-vdW-DF2": 0.65, "RPBE": 0.64, "BEEF-vdW": 0.7, "r²SCAN+rVV10": 0.68}], "agreement": {"margin": 0.05, "all methods": {"on_each_member's_sign": {"agree": 2, "disagree": 0}, "on_each_pair's_order": {"agree": 0, "disagree": 0, "too_close_to_tell": 1}}, "RPBE against rev-vdW-DF2": {"on_each_member's_sign": {"agree": 2, "disagree": 0}, "on_each_pair's_order": {"agree": 0, "disagree": 0, "too_close_to_tell": 1}, "mean_difference": 0.03, "mean_absolute_difference_as_percent_of_the_mean_size": 5.9, "mean_absolute_difference_in_changes_between_members_as_percent_of_their_mean_size": null}, "BEEF-vdW against rev-vdW-DF2": {"on_each_member's_sign": {"agree": 2, "disagree": 0}, "on_each_pair's_order": {"agree": 0, "disagree": 0, "too_close_to_tell": 1}, "mean_difference": 0.08, "mean_absolute_difference_as_percent_of_the_mean_size": 11.9, "mean_absolute_difference_in_changes_between_members_as_percent_of_their_mean_size": null}, "r²SCAN+rVV10 against rev-vdW-DF2": {"on_each_member's_sign": {"agree": 2, "disagree": 0}, "on_each_pair's_order": {"agree": 0, "disagree": 0, "too_close_to_tell": 1}, "mean_difference": 0.055, "mean_absolute_difference_as_percent_of_the_mean_size": 8.1, "mean_absolute_difference_in_changes_between_members_as_percent_of_their_mean_size": null}}}, {"quantity": "the deep state's energy over that on the face, in eV", "methods_and_checks": ["Plane-wave PAW DFT in VASP 6.6.1, with its usual datasets at 450 eV. rev-vdW-DF2 made the structures, from the proposals of the learned potential PET-MAD. RPBE, BEEF-vdW and r²SCAN+rVV10 are single points on those, with all lengths scaled to each one's own lattice. The face is an ideal one, in a small cell with no other defect, and energies are electronic unless they say otherwise. The shallow zone is the first 2 to 3 Å under the face, and the deep one the next as many. The values are for one atom going under, while any others stay on the face. Our check against measurements, mostly quoted ones, had only lone atoms in pure metals, with no halogen and only two on a lattice site. It added the interstitials' zero-point energies. For the deepest H's energy against the enthalpy of solution in the bulk, in 14 cases (H), rev-vdW-DF2 was off by a mean 0.11 eV (24% of their mean size), and by 21% in the changes between them, which met our mark. The first figure is 42% in RPBE, 52% in BEEF-vdW and 23% in r²SCAN+rVV10. For the face's state against the deepest, beside the enthalpy of segregation, in 15 cases (C, S, Si and H), rev-vdW-DF2 was off by a mean 0.29 eV (23% of their mean size), and by 56% in the changes between them, which missed our mark. The first figure is 25% in RPBE, 25% in BEEF-vdW and 30% in r²SCAN+rVV10. Those on a lattice site were off by 0.70 eV (50%) and 0.75 eV (79%), against measurements that we had marked beforehand as weak. For the barriers against measured ones, most of which are of diffusion in the bulk and were set beside the inner hop's, in 15 cases (C, H, N and O), rev-vdW-DF2 was off by a mean 0.24 eV (18% of their mean size), and by 34% in the changes between them, which missed our mark. The first figure is 17% in RPBE, 19% in BEEF-vdW and 19% in r²SCAN+rVV10."], "members": [{"member": "1.5 on each nm²", "rev-vdW-DF2": 0.82, "RPBE": 0.87, "BEEF-vdW": 0.92, "r²SCAN+rVV10": 0.9}, {"member": "10.3 on each nm²", "note": "The shallow and deep states lie at nearly one depth, on either side of the zones' boundary. The layer has rebuilt the face, with one of the film's atoms 1.3 Å off its clean site. The film's sites are counted from that form, and other such forms may be lower.", "rev-vdW-DF2": 0.59, "RPBE": 0.59, "BEEF-vdW": 0.64, "r²SCAN+rVV10": 0.63}], "agreement": {"margin": 0.05, "all methods": {"on_each_member's_sign": {"agree": 2, "disagree": 0}, "on_each_pair's_order": {"agree": 1, "disagree": 0}}, "RPBE against rev-vdW-DF2": {"on_each_member's_sign": {"agree": 2, "disagree": 0}, "on_each_pair's_order": {"agree": 1, "disagree": 0}, "mean_difference": 0.025, "mean_absolute_difference_as_percent_of_the_mean_size": 3.5, "mean_absolute_difference_in_changes_between_members_as_percent_of_their_mean_size": 21.7}, "BEEF-vdW against rev-vdW-DF2": {"on_each_member's_sign": {"agree": 2, "disagree": 0}, "on_each_pair's_order": {"agree": 1, "disagree": 0}, "mean_difference": 0.075, "mean_absolute_difference_as_percent_of_the_mean_size": 10.6, "mean_absolute_difference_in_changes_between_members_as_percent_of_their_mean_size": 21.7}, "r²SCAN+rVV10 against rev-vdW-DF2": {"on_each_member's_sign": {"agree": 2, "disagree": 0}, "on_each_pair's_order": {"agree": 1, "disagree": 0}, "mean_difference": 0.06, "mean_absolute_difference_as_percent_of_the_mean_size": 8.5, "mean_absolute_difference_in_changes_between_members_as_percent_of_their_mean_size": 17.4}}}, {"quantity": "the barrier from the face to the shallow state, in eV", "methods_and_checks": ["Plane-wave PAW DFT in VASP 6.6.1, with its usual datasets at 450 eV. rev-vdW-DF2 made the structures, from the proposals of the learned potential PET-MAD. RPBE, BEEF-vdW and r²SCAN+rVV10 are single points on those, with all lengths scaled to each one's own lattice. The face is an ideal one, in a small cell with no other defect, and energies are electronic unless they say otherwise. The shallow zone is the first 2 to 3 Å under the face, and the deep one the next as many. The values are for one atom going under, while any others stay on the face. Our check against measurements, mostly quoted ones, had only lone atoms in pure metals, with no halogen and only two on a lattice site. It added the interstitials' zero-point energies. For the deepest H's energy against the enthalpy of solution in the bulk, in 14 cases (H), rev-vdW-DF2 was off by a mean 0.11 eV (24% of their mean size), and by 21% in the changes between them, which met our mark. The first figure is 42% in RPBE, 52% in BEEF-vdW and 23% in r²SCAN+rVV10. For the face's state against the deepest, beside the enthalpy of segregation, in 15 cases (C, S, Si and H), rev-vdW-DF2 was off by a mean 0.29 eV (23% of their mean size), and by 56% in the changes between them, which missed our mark. The first figure is 25% in RPBE, 25% in BEEF-vdW and 30% in r²SCAN+rVV10. Those on a lattice site were off by 0.70 eV (50%) and 0.75 eV (79%), against measurements that we had marked beforehand as weak. For the barriers against measured ones, most of which are of diffusion in the bulk and were set beside the inner hop's, in 15 cases (C, H, N and O), rev-vdW-DF2 was off by a mean 0.24 eV (18% of their mean size), and by 34% in the changes between them, which missed our mark. The first figure is 17% in RPBE, 19% in BEEF-vdW and 19% in r²SCAN+rVV10."], "members": [{"member": "1.5 on each nm²", "rev-vdW-DF2": 0.71, "RPBE": 0.78, "BEEF-vdW": 0.82, "r²SCAN+rVV10": 0.81}, {"member": "10.3 on each nm²", "note": "The shallow and deep states lie at nearly one depth, on either side of the zones' boundary. The layer has rebuilt the face, with one of the film's atoms 1.3 Å off its clean site. The film's sites are counted from that form, and other such forms may be lower.", "rev-vdW-DF2": 1.08, "RPBE": 1.06, "BEEF-vdW": 1.13, "r²SCAN+rVV10": 1.15}], "agreement": {"margin": 0.05, "all methods": {"on_each_member's_sign": {"agree": 2, "disagree": 0}, "on_each_pair's_order": {"agree": 1, "disagree": 0}}, "RPBE against rev-vdW-DF2": {"on_each_member's_sign": {"agree": 2, "disagree": 0}, "on_each_pair's_order": {"agree": 1, "disagree": 0}, "mean_difference": 0.025, "mean_absolute_difference_as_percent_of_the_mean_size": 5.0, "mean_absolute_difference_in_changes_between_members_as_percent_of_their_mean_size": 24.3}, "BEEF-vdW against rev-vdW-DF2": {"on_each_member's_sign": {"agree": 2, "disagree": 0}, "on_each_pair's_order": {"agree": 1, "disagree": 0}, "mean_difference": 0.08, "mean_absolute_difference_as_percent_of_the_mean_size": 8.9, "mean_absolute_difference_in_changes_between_members_as_percent_of_their_mean_size": 16.2}, "r²SCAN+rVV10 against rev-vdW-DF2": {"on_each_member's_sign": {"agree": 2, "disagree": 0}, "on_each_pair's_order": {"agree": 1, "disagree": 0}, "mean_difference": 0.085, "mean_absolute_difference_as_percent_of_the_mean_size": 9.5, "mean_absolute_difference_in_changes_between_members_as_percent_of_their_mean_size": 8.1}}}, {"quantity": "the barrier from the shallow state to the deep state, in eV", "methods_and_checks": ["Plane-wave PAW DFT in VASP 6.6.1, with its usual datasets at 450 eV. rev-vdW-DF2 made the structures, from the proposals of the learned potential PET-MAD. RPBE, BEEF-vdW and r²SCAN+rVV10 are single points on those, with all lengths scaled to each one's own lattice. The face is an ideal one, in a small cell with no other defect, and energies are electronic unless they say otherwise. The shallow zone is the first 2 to 3 Å under the face, and the deep one the next as many. The values are for one atom going under, while any others stay on the face. Our check against measurements, mostly quoted ones, had only lone atoms in pure metals, with no halogen and only two on a lattice site. It added the interstitials' zero-point energies. For the deepest H's energy against the enthalpy of solution in the bulk, in 14 cases (H), rev-vdW-DF2 was off by a mean 0.11 eV (24% of their mean size), and by 21% in the changes between them, which met our mark. The first figure is 42% in RPBE, 52% in BEEF-vdW and 23% in r²SCAN+rVV10. For the face's state against the deepest, beside the enthalpy of segregation, in 15 cases (C, S, Si and H), rev-vdW-DF2 was off by a mean 0.29 eV (23% of their mean size), and by 56% in the changes between them, which missed our mark. The first figure is 25% in RPBE, 25% in BEEF-vdW and 30% in r²SCAN+rVV10. Those on a lattice site were off by 0.70 eV (50%) and 0.75 eV (79%), against measurements that we had marked beforehand as weak. For the barriers against measured ones, most of which are of diffusion in the bulk and were set beside the inner hop's, in 15 cases (C, H, N and O), rev-vdW-DF2 was off by a mean 0.24 eV (18% of their mean size), and by 34% in the changes between them, which missed our mark. The first figure is 17% in RPBE, 19% in BEEF-vdW and 19% in r²SCAN+rVV10."], "members": [{"member": "1.5 on each nm²", "rev-vdW-DF2": 0.52, "RPBE": 0.48, "BEEF-vdW": 0.51, "r²SCAN+rVV10": 0.54}, {"member": "10.3 on each nm²", "note": "The shallow and deep states lie at nearly one depth, on either side of the zones' boundary. The layer has rebuilt the face, with one of the film's atoms 1.3 Å off its clean site. The film's sites are counted from that form, and other such forms may be lower.", "rev-vdW-DF2": 0.05, "RPBE": 0.06, "BEEF-vdW": 0.06, "r²SCAN+rVV10": 0.06}], "agreement": {"margin": 0.05, "all methods": {"on_each_member's_sign": {"agree": 1, "disagree": 0, "too_close_to_tell": 1}, "on_each_pair's_order": {"agree": 1, "disagree": 0}}, "RPBE against rev-vdW-DF2": {"on_each_member's_sign": {"agree": 1, "disagree": 0, "too_close_to_tell": 1}, "on_each_pair's_order": {"agree": 1, "disagree": 0}, "mean_difference": -0.015, "mean_absolute_difference_as_percent_of_the_mean_size": 8.8, "mean_absolute_difference_in_changes_between_members_as_percent_of_their_mean_size": 10.6}, "BEEF-vdW against rev-vdW-DF2": {"on_each_member's_sign": {"agree": 1, "disagree": 0, "too_close_to_tell": 1}, "on_each_pair's_order": {"agree": 1, "disagree": 0}, "mean_difference": 0.0, "mean_absolute_difference_as_percent_of_the_mean_size": 3.5, "mean_absolute_difference_in_changes_between_members_as_percent_of_their_mean_size": 4.3}, "r²SCAN+rVV10 against rev-vdW-DF2": {"on_each_member's_sign": {"agree": 1, "disagree": 0, "too_close_to_tell": 1}, "on_each_pair's_order": {"agree": 1, "disagree": 0}, "mean_difference": 0.015, "mean_absolute_difference_as_percent_of_the_mean_size": 5.3, "mean_absolute_difference_in_changes_between_members_as_percent_of_their_mean_size": 2.1}}}]}